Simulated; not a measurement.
{"formula": "EuIn2As2", "space_group": "P6_3/mmc", "property": "sound speeds, the Debye temperature, and rough estimates of the thermal conductivity", "method": {"name": "Christoffel's equation for sound, starting from the crystal as relaxed in RPBE", "program": "dft", "run_in": "RPBE", "by_quantity": ["Debye temperature, longitudinal speed of sound, transverse speed of sound: RPBE, from the elastic constants"], "in_general": "The elastic constants, from strained cells in the ground state's own method, give the speeds and the Debye temperature. Cahill's model gives the conductivity of a glass, and Slack's formula a rough one for the crystal, with no scattering calculated and the anharmonicity guessed from Poisson's ratio. In our test on 51 measured crystals, with r²SCAN's elastic constants, Slack's was typically off by a factor of 2.6, either way. The ground state's own program gives the stresses. Our own scripts fit the elastic constants to them, and apply the published formulas."}, "caution": "Some of these results are doubtful; see the notes after them.", "values": {"longitudinal_sound_speed_of_a_polycrystal_in_km/s": 3.48, "shear_sound_speed_of_a_polycrystal_in_km/s": 2.05, "Debye_mean_of_the_sound_speeds_in_km/s": 2.27, "highest_sound_speed_in_any_direction_in_km/s": 3.54, "lowest_sound_speed_in_any_direction_in_km/s": 2.01, "acoustic_impedance_of_a_polycrystal_in_MRayl": 20.7, "Debye_temperature_from_the_elastic_constants_in_K": 218, "least_lattice_thermal_conductivity_at_300_K_by_Cahill's_model_in_W/(m_K)": 0.43, "lattice_thermal_conductivity_at_300_K_by_Slack's_formula_in_W/(m_K)": null}, "structure": {"cell": {"a": 4.334, "c": 18.259}, "sites": [["Eu", "2a", 0, 0, 0], ["In", "4f", "1/3", "2/3", 0.1711], ["As", "4f", "1/3", "2/3", 0.6046]], "relaxed_in": "RPBE", "starting_structure": "a measured one from the Crystallography Open Database"}, "notes_on_the_results": {"notes": ["Sound, from the elastic constants by the DFT code's RPBE: in a polycrystal 3.48 km/s lengthwise and 2.05 in shear, from a bulk modulus of 38.8 GPa, a shear modulus of 24.9 GPa and a density of 5.94 g/cm³. Its acoustic impedance is 20.7 MRayl.", "The three waves' speeds in km/s are 3.54, 2.12 and 2.01 along a; 3.38, 2.01 and 2.01 along c. Over all directions they range from 2.01 to 3.54.", "Debye temperature: 218 K, from a mean speed of 2.27 km/s, which is over the single crystal's directions and weights the slowest waves most.", "Cahill's model gives 0.43 W/(m K) at 300 K for the conductivity that its lattice would have as a glass, which is roughly the least that it could have.", "In RPBE it is a metal, whose electrons carry and scatter heat, so Slack's estimate is left out.", "A strain moves atoms by up to 0.07 Å, so a constant may depend on the strain's size."]}, "run_times": {"this_calculation": ["RPBE relaxation in a fixed cell for the elastic constants, 5 runs (10 atoms, 1,024 k-points, spin-polarised): from 43 s (3 steps) to 13 min (4 steps) on 16 vCPUs, summing to 22 min.", "RPBE single point for the elastic constants (10 atoms, 1,024 k-points, spin-polarised): 1.8 min on 16 vCPUs (Intel Xeon).", "Together these used 6.2 vCPU-hours."]}}